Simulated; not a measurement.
{"material": "amorphous Si₄₀Al₃₁Hf₂₉ oxynitride with 50% N", "nominal_atomic_percent": {"Al": 12.52, "Hf": 11.71, "N": 29.81, "O": 29.81, "Si": 16.16}, "how_its_cells_were_made": "The learned potential PET-MAD-S 1.6 cooled 6 melts of about 101 atoms (starting temperature 4200 to 4400 K) at 91 to 98 K/ps, with its pressure corrected to DFT's, to 45% of their starting temperature, and then to 300 K in a few ps. VASP, in r²SCAN+rVV10 without spin, then relaxed each glass's atoms and volume at 0 K. Springs kept the hot anions from pairing. So fast a quench leaves more disorder than a real glass has, and the composition may really crystallise or unmix.", "cell": "Number 3 of 6. One cell's values scatter about the glass's.", "atoms_in_the_cell": {"Al": 12, "Hf": 12, "N": 30, "O": 29, "Si": 16}, "structure": {"method": "A learned potential's quench, last relaxed in r²SCAN+rVV10 by our DFT code.", "cubic_cell_side_angstrom": 10.526, "positions_angstrom": {"Al": [[2.73, 9.31, 7.49], [3.45, 0.97, 5.51], [5.96, 8.3, 7.46], [4.62, 9.03, 9.62], [9.78, 7.19, 10.14], [3.74, 8.11, 1.61], [7.93, 1.73, 8.94], [6.9, 6.63, 10.24], [9.11, 1.34, 6.22], [2.93, 2.49, 3.02], [0.87, 0.35, 5.29], [0.66, 4.74, 3.75]], "Hf": [[2.01, 0.09, 0.17], [8.42, 4.81, 2.33], [6.94, 1.97, 3.46], [8.84, 9.06, 7.21], [0.31, 2.06, 8.43], [4.34, 3.9, 5.33], [9.19, 1.01, 1.24], [5.56, 6.46, 2.85], [5.56, 1.48, 0.49], [3.93, 5.0, 0.13], [0.61, 8.6, 2.22], [8.64, 6.62, 5.25]], "N": [[6.37, 8.41, 9.55], [3.78, 7.59, 10.42], [9.49, 10.25, 5.49], [7.49, 2.09, 5.88], [1.3, 9.24, 4.35], [7.16, 5.51, 8.81], [4.86, 6.71, 7.46], [0.88, 7.39, 0.52], [2.27, 6.24, 8.81], [8.48, 6.57, 0.92], [7.52, 7.75, 6.51], [1.49, 6.59, 3.98], [9.03, 8.67, 9.27], [2.18, 1.12, 4.03], [4.19, 10.03, 4.42], [8.74, 0.96, 3.2], [2.58, 9.44, 2.02], [5.28, 8.36, 2.55], [7.63, 0.61, 10.37], [8.59, 4.89, 6.49], [5.71, 0.72, 2.31], [2.01, 9.19, 9.19], [1.13, 3.82, 7.99], [7.46, 6.61, 3.3], [5.92, 4.29, 6.52], [9.96, 5.68, 9.06], [2.41, 4.19, 3.34], [9.25, 8.52, 3.29], [0.15, 10.24, 1.08], [2.41, 7.78, 6.49]], "O": [[7.58, 2.97, 1.77], [2.84, 2.74, 6.05], [4.66, 4.57, 8.95], [2.23, 0.13, 6.53], [4.33, 5.78, 4.33], [6.29, 1.87, 8.41], [4.96, 1.5, 6.19], [0.58, 4.14, 5.35], [1.88, 1.42, 9.27], [0.28, 1.8, 6.36], [1.64, 4.41, 0.03], [4.65, 2.73, 3.77], [7.29, 4.01, 4.15], [7.75, 9.06, 1.27], [8.81, 3.24, 8.63], [10.26, 7.62, 5.98], [5.78, 5.79, 0.91], [2.01, 2.17, 1.47], [4.52, 3.2, 0.78], [10.47, 3.95, 2.11], [2.87, 5.1, 6.42], [3.45, 6.33, 2.06], [9.11, 0.8, 7.98], [6.96, 9.93, 4.21], [4.48, 9.34, 7.86], [10.3, 2.42, 0.09], [4.29, 0.08, 10.43], [9.57, 5.43, 3.76], [6.9, 10.18, 7.12]], "Si": [[5.72, 5.29, 7.9], [3.17, 6.51, 7.29], [7.41, 3.86, 5.84], [7.71, 9.35, 10.14], [8.64, 9.98, 4.02], [2.68, 10.03, 3.63], [6.32, 1.19, 6.92], [2.86, 5.77, 3.49], [1.03, 5.11, 9.05], [1.27, 7.76, 5.24], [8.66, 4.88, 8.24], [8.17, 7.75, 2.19], [0.9, 3.25, 0.97], [5.5, 9.86, 3.37], [1.68, 3.85, 6.42], [2.13, 7.64, 9.89]]}}, "density": {"method": "The volume that VASP's r²SCAN+rVV10 gave after the learned potential's quench.", "known_error": "It was 4% from the measured density (root mean square) in 45 oxide glasses and dense films.", "g_per_cm3": 5.41}, "thermal_conductivity": {"method": "Calculated by the harmonic theory of Allen and Feldman, in r²SCAN+rVV10 without spin, by our plane-wave PAW DFT code. That relaxed the cell's atoms again at its volume, to 0.003 eV/Å, and found its force constants by perturbation theory, at 500 eV and Γ. They were interpolated to 4×4×4 wavevectors, with the long-ranged forces of the Born charges. A mode's diffusivity sums its couplings to the others by the heat flux, and we gave that sum's delta function a Gaussian's standard deviation of 1.5 meV, which is four spacings of the lower half of the modes. The modes have Bose–Einstein statistics, and the structure is frozen at every temperature. Anharmonicity, the long free paths of sound waves, any electrons' heat and a film's interfaces are left out.", "known_error": "It usually reads low, and it failed its check on films. For about 55 bulk oxide glasses at room temperature, it gave a median 0.8 of the measured value, and 0.65 to 1.1 for eight in ten. About a quarter of those were measured as diffusivities, which we multiplied by our own heat capacities. For 19 oxide and nitride films the median was 0.8 too, but that range was 0.5 to 1.6, and it predicted the changes between one laboratory's films no better than assuming none. In–Zn and In–Ga–Zn oxides read 0.45 to 0.75, and no oxide of Hf or Zr could be checked. Other temperatures are nearly unchecked, and the cold values can be much lower still, as Si₃N₄'s was at 100 K.", "at_300_k_w_per_m_k": 0.853, "along_x_y_and_z_at_300_k_w_per_m_k": [0.907, 0.863, 0.789], "by_temperature_w_per_m_k": {"100 K": 0.338, "150 K": 0.517, "200 K": 0.66, "250 K": 0.77, "300 K": 0.853, "400 K": 0.965, "500 K": 1.03, "600 K": 1.07}}, "dielectric_response": {"method": "Perturbation theory in r²SCAN+rVV10 by our DFT code, on a shifted 2×2×2 mesh, with the ions' part from the harmonic modes at Γ. One soft mode can dominate that part in a cell.", "known_error": "These weren't themselves checked against measurements. In 356 oxide cells both constants were a median 2% above those of a method in VASP, whose static constant erred by about 25% against measured oxides. That one was 1.6 to 1.8 times too high for five of nine films with much La or Zr, and only 0.4 to 0.6 of the four highest measured constants, those of Nb₂O₅, SrTa₂O₆, LaLuO₃ and a bismuth borate.", "electronic_dielectric_constant": 4.13, "static_dielectric_constant": 13.0, "mean_born_charges_e": {"Al": 2.8, "Hf": 4.53, "N": -2.56, "O": -2.21, "Si": 3.3}}, "run_times": ["r²SCAN+rVV10 relaxation, perturbation theory with a field and Allen–Feldman sums in our DFT code (99 atoms): 496 s on 16 vCPUs (AMD EPYC)."]}